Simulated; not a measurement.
{"series": "On surfaces of GaF₃, a metal atom takes 3 Me₂amd in exchange for the surface's halide", "what_changes": "the face or the site", "about": "These values are gathered from the members' own records, and the series may have further members that aren't given here. A pair of members is compared in the methods that have both. The methods disagree on it if two put it in opposite orders, each by more than any stated margin, and it's otherwise too close to tell if one is within that margin. Signs are counted likewise. A percentage is null where the mean size is within the margin. Agreement between methods doesn't show that they're right.", "quantities": [{"quantity": "the energy to take up the last ligand from its acid, in eV", "methods_and_checks": ["A model of a step in thermal atomic layer etching. Materials and reagents are varied systematically, so this pair needn't be a known or workable etch. Each value is the energy of its equation's right side less the left, so a large positive one is a very unfavourable step. What isn't in square brackets is a gas. Each gas is the one written molecule, though some would condense or form dimers, as those of Al and Ga do strongly. Plane-wave PAW DFT, with no zero-point terms. Learned potentials proposed the structures, r²SCAN+rVV10 converged them, and any other method is a single point on those. RPBE has no dispersion term, so can put a state that dispersion binds, as it does a large adsorbed molecule, far too high. This sort missed our check against the temperatures at which chlorosilanes and TiCl₄ begin to etch fluoride powders, which tests only an order. Over 17 cases, the energy of an atom's whole removal from one flat face in r²SCAN+rVV10 put 28 of 38 like pairs (74%) in the measured order, where the mark was 75% and chance gives 50%. Those cases rest on seven slabs, and no other ligand or sort of surface was tested. With two or more ligands on the atom, one search alone can miss a far lower form. "], "members": [{"member": "GaF₃(01-12) at its fivefold site", "note": "[Ga with 2 Me₂amd] + H(Me₂amd) → [Ga with 3 Me₂amd] + HF. With 3 Me₂amd, the Ga atom has moved 2.2 Å from its site, and is already partly removed. Me₂amd is N,N'-dimethylacetamidinate. By a learned potential, the surface with 3 Me₂amd on its Ga atom and 3 F fewer is metastable by about 3.5 eV.", "r²SCAN+rVV10": 0.8, "HSE06-D3(BJ)": 0.56, "rev-vdW-DF2": 0.53, "ωB97M-V": 0.72}, {"member": "GaF₃(01-12) at its sixfold site", "note": "[Ga with 2 Me₂amd] + H(Me₂amd) → [Ga with 3 Me₂amd] + HF. With 3 Me₂amd, the Ga atom has moved 2.9 Å from its site, and is already partly removed. Me₂amd is N,N'-dimethylacetamidinate. By a learned potential, the surface with 2 Me₂amd on its Ga atom and 2 F fewer is metastable by about 1.7 eV.", "r²SCAN+rVV10": 0.56, "HSE06-D3(BJ)": 0.47, "rev-vdW-DF2": 0.47, "RPBE": 1.52, "ωB97M-V": 0.47}, {"member": "amorphous GaF₃", "note": "[Ga with 2 Me₂amd] + H(Me₂amd) → [Ga with 3 Me₂amd] + HF. With 3 Me₂amd, the Ga atom has moved 3.9 Å from its site, and is already partly removed. Me₂amd is N,N'-dimethylacetamidinate. By a learned potential, the surface with 3 Me₂amd on its Ga atom and 3 F fewer is metastable by about 0.8 eV. Its own record lists a doubt.", "r²SCAN+rVV10": 0.28, "HSE06-D3(BJ)": 0.26, "rev-vdW-DF2": 0.04, "RPBE": 0.55, "ωB97M-V": 0.16}]}, {"quantity": "the energy for the atom to leave with its ligands, in eV", "methods_and_checks": ["A model of a step in thermal atomic layer etching. Materials and reagents are varied systematically, so this pair needn't be a known or workable etch. Each value is the energy of its equation's right side less the left, so a large positive one is a very unfavourable step. What isn't in square brackets is a gas. Each gas is the one written molecule, though some would condense or form dimers, as those of Al and Ga do strongly. Plane-wave PAW DFT, with no zero-point terms. Learned potentials proposed the structures, r²SCAN+rVV10 converged them, and any other method is a single point on those. RPBE has no dispersion term, so can put a state that dispersion binds, as it does a large adsorbed molecule, far too high. This sort missed our check against the temperatures at which chlorosilanes and TiCl₄ begin to etch fluoride powders, which tests only an order. Over 17 cases, the energy of an atom's whole removal from one flat face in r²SCAN+rVV10 put 28 of 38 like pairs (74%) in the measured order, where the mark was 75% and chance gives 50%. Those cases rest on seven slabs, and no other ligand or sort of surface was tested. With two or more ligands on the atom, one search alone can miss a far lower form. "], "members": [{"member": "GaF₃(01-12) at its fivefold site", "note": "[Ga with 3 Me₂amd] → [vacancy] + Ga(Me₂amd)₃. With 3 Me₂amd, the Ga atom has moved 2.2 Å from its site, and is already partly removed. By a learned potential, the surface with 3 Me₂amd on its Ga atom and 3 F fewer is metastable by about 3.5 eV. In r²SCAN+rVV10 the vacancy can heal by 1.1 eV.", "r²SCAN+rVV10": 5.01, "HSE06-D3(BJ)": 4.3, "rev-vdW-DF2": 4.07, "RPBE": 0.16, "ωB97M-V": 5.06}, {"member": "GaF₃(01-12) at its sixfold site", "note": "[Ga with 3 Me₂amd] → [vacancy] + Ga(Me₂amd)₃. With 3 Me₂amd, the Ga atom has moved 2.9 Å from its site, and is already partly removed. By a learned potential, the surface with 3 Me₂amd on its Ga atom and 3 F fewer is metastable by about 1.5 eV. In r²SCAN+rVV10 the vacancy can heal by 1.0 eV.", "r²SCAN+rVV10": 5.34, "HSE06-D3(BJ)": 4.57, "rev-vdW-DF2": 4.25, "RPBE": -0.19, "ωB97M-V": 5.33}, {"member": "amorphous GaF₃", "note": "[Ga with 3 Me₂amd] → [vacancy] + Ga(Me₂amd)₃. With 3 Me₂amd, the Ga atom has moved 3.9 Å from its site, and is already partly removed. By a learned potential, the surface with 3 Me₂amd on its Ga atom and 3 F fewer is metastable by about 0.8 eV. In r²SCAN+rVV10 the vacancy can heal by 0.1 eV. Its own record lists a doubt.", "r²SCAN+rVV10": 4.01, "HSE06-D3(BJ)": 3.63, "rev-vdW-DF2": 3.61, "RPBE": 1.02, "ωB97M-V": 4.15}], "agreement": {"margin": 0.03, "all methods but RPBE": {"on_each_member's_sign": {"agree": 3, "disagree": 0}, "on_each_pair's_order": {"agree": 3, "disagree": 0}}, "all methods": {"on_each_member's_sign": {"agree": 2, "disagree": 1}, "on_each_pair's_order": {"agree": 0, "disagree": 3}}, "HSE06-D3(BJ) against r²SCAN+rVV10": {"on_each_member's_sign": {"agree": 3, "disagree": 0}, "on_each_pair's_order": {"agree": 3, "disagree": 0}, "mean_difference": -0.62, "mean_absolute_difference_as_percent_of_the_mean_size": 13.0, "mean_absolute_difference_in_changes_between_members_as_percent_of_their_mean_size": 29.3}, "rev-vdW-DF2 against r²SCAN+rVV10": {"on_each_member's_sign": {"agree": 3, "disagree": 0}, "on_each_pair's_order": {"agree": 3, "disagree": 0}, "mean_difference": -0.81, "mean_absolute_difference_as_percent_of_the_mean_size": 16.9, "mean_absolute_difference_in_changes_between_members_as_percent_of_their_mean_size": 51.9}, "ωB97M-V against r²SCAN+rVV10": {"on_each_member's_sign": {"agree": 3, "disagree": 0}, "on_each_pair's_order": {"agree": 3, "disagree": 0}, "mean_difference": 0.06, "mean_absolute_difference_as_percent_of_the_mean_size": 1.4, "mean_absolute_difference_in_changes_between_members_as_percent_of_their_mean_size": 11.3}, "RPBE against r²SCAN+rVV10": {"on_each_member's_sign": {"agree": 2, "disagree": 1}, "on_each_pair's_order": {"agree": 0, "disagree": 3}, "mean_difference": -4.46, "mean_absolute_difference_as_percent_of_the_mean_size": 93.1, "mean_absolute_difference_in_changes_between_members_as_percent_of_their_mean_size": 191.0}}}, {"quantity": "the energy of the whole removal from this site, in eV", "methods_and_checks": ["A model of a step in thermal atomic layer etching. Materials and reagents are varied systematically, so this pair needn't be a known or workable etch. Each value is the energy of its equation's right side less the left, so a large positive one is a very unfavourable step. What isn't in square brackets is a gas. Each gas is the one written molecule, though some would condense or form dimers, as those of Al and Ga do strongly. Plane-wave PAW DFT, with no zero-point terms. Learned potentials proposed the structures, r²SCAN+rVV10 converged them, and any other method is a single point on those. RPBE has no dispersion term, so can put a state that dispersion binds, as it does a large adsorbed molecule, far too high. This sort missed our check against the temperatures at which chlorosilanes and TiCl₄ begin to etch fluoride powders, which tests only an order. Over 17 cases, the energy of an atom's whole removal from one flat face in r²SCAN+rVV10 put 28 of 38 like pairs (74%) in the measured order, where the mark was 75% and chance gives 50%. Those cases rest on seven slabs, and no other ligand or sort of surface was tested. With two or more ligands on the atom, one search alone can miss a far lower form. "], "members": [{"member": "GaF₃(01-12) at its fivefold site", "note": "[surface] + 3 H(Me₂amd) → [vacancy] + Ga(Me₂amd)₃ + 3 HF. In r²SCAN+rVV10 the vacancy can heal by 1.1 eV.", "r²SCAN+rVV10": 4.83, "HSE06-D3(BJ)": 4.19, "rev-vdW-DF2": 3.84, "RPBE": 3.1, "ωB97M-V": 4.66}, {"member": "GaF₃(01-12) at its sixfold site", "note": "[surface] + 3 H(Me₂amd) → [vacancy] + Ga(Me₂amd)₃ + 3 HF. In r²SCAN+rVV10 the vacancy can heal by 1.0 eV.", "r²SCAN+rVV10": 4.74, "HSE06-D3(BJ)": 4.07, "rev-vdW-DF2": 3.73, "RPBE": 2.88, "ωB97M-V": 4.5}, {"member": "amorphous GaF₃", "note": "[surface] + 3 H(Me₂amd) → [vacancy] + Ga(Me₂amd)₃ + 3 HF. In r²SCAN+rVV10 the vacancy can heal by 0.1 eV. Its own record lists a doubt.", "r²SCAN+rVV10": 3.17, "HSE06-D3(BJ)": 2.74, "rev-vdW-DF2": 2.56, "RPBE": 2.51, "ωB97M-V": 3.09}], "agreement": {"margin": 0.03, "all methods but RPBE": {"on_each_member's_sign": {"agree": 3, "disagree": 0}, "on_each_pair's_order": {"agree": 3, "disagree": 0}}, "all methods": {"on_each_member's_sign": {"agree": 3, "disagree": 0}, "on_each_pair's_order": {"agree": 3, "disagree": 0}}, "HSE06-D3(BJ) against r²SCAN+rVV10": {"on_each_member's_sign": {"agree": 3, "disagree": 0}, "on_each_pair's_order": {"agree": 3, "disagree": 0}, "mean_difference": -0.58, "mean_absolute_difference_as_percent_of_the_mean_size": 13.7, "mean_absolute_difference_in_changes_between_members_as_percent_of_their_mean_size": 14.5}, "rev-vdW-DF2 against r²SCAN+rVV10": {"on_each_member's_sign": {"agree": 3, "disagree": 0}, "on_each_pair's_order": {"agree": 3, "disagree": 0}, "mean_difference": -0.87, "mean_absolute_difference_as_percent_of_the_mean_size": 20.5, "mean_absolute_difference_in_changes_between_members_as_percent_of_their_mean_size": 24.1}, "ωB97M-V against r²SCAN+rVV10": {"on_each_member's_sign": {"agree": 3, "disagree": 0}, "on_each_pair's_order": {"agree": 3, "disagree": 0}, "mean_difference": -0.163, "mean_absolute_difference_as_percent_of_the_mean_size": 3.8, "mean_absolute_difference_in_changes_between_members_as_percent_of_their_mean_size": 9.6}, "RPBE against r²SCAN+rVV10": {"on_each_member's_sign": {"agree": 3, "disagree": 0}, "on_each_pair's_order": {"agree": 3, "disagree": 0}, "mean_difference": -1.42, "mean_absolute_difference_as_percent_of_the_mean_size": 33.4, "mean_absolute_difference_in_changes_between_members_as_percent_of_their_mean_size": 72.3}}}]}